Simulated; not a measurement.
{"formula": "C4H7BrINS2", "space_group": "Cc", "property": "refractive index and optical absorption", "method": {"name": "r²SCAN+rVV10 by independent particles, moved to HSE06's gap, without excitons, local fields, phonons or spin–orbit coupling", "program": "dft", "known_error": "In our tests on three crystals of molecules or rare-gas atoms the refractive index was 6 to 9% too high, partly because their relaxed cells are denser than the measured ones."}, "notes": ["Local fields, which are strong in a molecule or a molecular ion, would lower the index most along its bonds, and can halve the birefringence. If p, d or f levels of I form a band edge, spin–orbit coupling mixes them, which can brighten a weak or forbidden transition, though not one that parity forbids, and can shrink the spread between polarisations.", "The onsets rest on HSE06's gap, which is too narrow in such crystals, and leave out excitons, which lower a real edge and so take back much of that error, or reverse it. In our two tests, that gap lay 0.3 and 0.4 eV above the measured edge of absorption.", "Coordinates of k are in the reciprocal axes of the conventional cell.", "The remaining notes are on the crystal's structure and ground state.", "In a crystal of molecules, the gap in r²SCAN+rVV10 was typically 35 to 45% narrower than by G₀W₀ in our tests."], "caution": "Some of these results are doubtful; see the notes after them.", "values": {"refractive_index_at_long_wavelengths": 2.03, "electronic_permittivity": 4.12, "refractive_index_at_589_nm": 2.13, "refractive_index_at_589_nm_by_polarisation": {"at 62° from c": 1.91, "along b": 2.18, "at 27° from a": 2.29}, "birefringence_at_long_wavelengths": 0.293, "birefringence_at_589_nm": 0.38, "abbe_number": 13, "onset_of_direct_absorption_at_1_per_μm_eV": 3.52, "onset_above_band_gap_eV": 0.08, "onset_of_direct_absorption_at_10_per_μm_eV": 4.02, "direct_absorption_at_589_nm_per_μm": 0, "efficiency_of_an_ideal_solar_cell_0.5_μm_thick_by_direct_absorption_percent": 1.2}, "structure": {"cell": {"a": 15.274, "b": 5.824, "c": 12.001, "beta": 124.48}, "sites": [["C", "4a", 0, 0.0551, 0], ["C", "4a", 0.0308, 0.2161, 0.116], ["C", "4a", 0.3747, 0.1464, 0.3883], ["C", "4a", 0.398, 0.4084, 0.2474], ["H", "4a", 0.0469, 0.128, 0.2055], ["H", "4a", 0.0684, 0.0131, -0.0028], ["H", "4a", 0.0988, 0.322, 0.1429], ["H", "4a", 0.3144, 0.3819, 0.1677], ["H", "4a", 0.4151, 0.4083, 0.7579], ["H", "4a", 0.4475, 0.3189, 0.2218], ["H", "4a", 0.4645, 0.3943, 0.0041], ["N", "4a", 0.4215, 0.3243, 0.3753], ["S", "4a", 0.2832, 0.0142, 0.7525], ["S", "4a", 0.4179, 0.0913, 0.5539], ["I", "4a", 0.2073, 0.2844, 0.8496], ["Br", "4a", 0.1177, 0.4273, 0.4423]], "relaxed_in": "r²SCAN+rVV10", "starting_structure": "a measured one from the Crystallography Open Database"}, "ground_state": {"method": "r²SCAN+rVV10", "program": "dft", "energy_above_hull_meV_per_atom": 165, "magnetic_order": "none"}, "notes_on_the_results": {"notes": ["Every transition is moved up by 0.79 eV, which makes the least direct gap 3.44 eV, as in HSE06. That is also its band gap.", "The transition across r²SCAN+rVV10's least direct gap, at the zone-boundary point k = (1, 0, 0), is weak: its Kane energy 2|p|²/m is 0.03 eV, as a mean over polarisations. The first transition at that point whose mean Kane energy is 1 eV or more lies 0.86 eV higher.", "Some polarisation reaches 1 per μm at 3.49 eV, and at 3.75 eV all of them do, a spread of 0.27 eV. The first polarisation lies along b and the last at 52° from c, 90° apart.", "Up to 10 eV, the mean ε₂, smoothed by 0.1 eV, has peaks of 17 at 4.5 eV, 1.4 at 6.8 eV and 4.0 at 8.9 eV.", "Spin–orbit coupling, which is left out, narrows the least direct gap by 0.06 eV, and may move the onsets by as much.", "The remaining notes are on the crystal's structure and ground state.", "Its volume ends 6% smaller than in the measured structure from which it began. The calculation leaves out thermal and zero-point expansion."]}, "run_times": {"this_property": ["HSE06 single point (32 atoms, 24 k-points): 23 s on 16 vCPUs (AMD EPYC).", "r²SCAN+rVV10 single point with independent-particle optics (32 atoms, 45 k-points, 159 bands, k·p interpolation between the k-points): 28 s on 16 vCPUs (Intel Xeon).", "r²SCAN+rVV10 single point with independent-particle optics (32 atoms, 45 k-points, 1 k-point for the optics, 50 empty bands): 15 s on 16 vCPUs (AMD EPYC).", "Together these used 18 vCPU-minutes."]}}